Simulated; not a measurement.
{"material": "amorphous Ga₂O₃ on SiGe₃", "family": "amorphous insulators on silicon, germanium and other cubic channels", "design": {"channel": "SiGe3", "host": "Ga", "guest": null, "share": 0.3, "nitrogen": 0}, "what": "one periodic stack of amorphous Ga₂O₃ and SiGe₃(001), with two interfaces", "formula": "Ga58Ge64O103Si24", "method": "A stack is periodic, with two abrupt interfaces on SiGe₃(001), and has no native oxide, interlayer, hydrogen or fixed charge. The insulator has just enough extra anions to take the electrons of the faces' cut bonds. The channel is an unstrained, ordered cell of eight atoms, and not a random alloy. The insulator was melted and quenched between the faces by the learned potential PET-MAD, with every mass set to 25 u, under restraints that keep the channel whole, its back bonds free of anions, the anions apart and the film unpolarised. Then r²SCAN relaxed it for up to about eight steps at one k-point, with the channel's inner planes held, and lined up the two sides by the potentials at their atoms. The insulator's edges are medians over 6 cells of the glass alone, which PET-MAD quenched and r²SCAN relaxed. They are from PBE0 with 1/ε∞ of exact exchange, in one snapshot of PET-MAD's zero-point and 300 K vibrations. The channel's edges are HSE06's at r²SCAN's lattice, with the valence edge raised as spin–orbit coupling raises r²SCAN's. The code is our DFT code, but for the channel's lattice and spin–orbit shift and the glass's ε∞, which are VASP's.", "check_against_measurements": {"summary": "This method failed its check, against internal photoemission from one group on 12 channels and photoemission from seven groups on silicon. Between channels, a change in the insulator's conduction edge over the channel's valence edge was 0.68 eV off (root mean square), where 0.5 was allowed and predicting no change gives 0.70. A change of insulator was 0.69 eV off for electrons, against 0.64, and 0.87 for holes, against 0.92. Without silica, both were about twice as far off as predicting no change. Against internal photoemission, the conduction edges of insulators other than silica lay 0.5 eV too low on silicon, on average, and 0.5 eV too high on germanium. Barriers for holes were 0.7 eV too high on average, and Al₂O₃'s and HfO₂'s on silicon 0.9 to 2.3 eV too high. Nine of the alloy channels weren't compared, SiGe among them. The channel's gap, which the barrier for electrons subtracts, is unchecked, as are the density, the permittivity and the bonds.", "properties": {}}, "caveats": ["The potential feels no long-range field, and it sets where the ions near the interface end up, and so the interface's dipole. Melting eight pairs again in r²SCAN moved their mean barriers by up to 0.7 eV, and the standard errors leave that out.", "A stack has a gap if r²SCAN gives it over 0.3 eV at its one k-point. The others are averaged in, and the mean is unsound if they are the majority.", "By our own rule, a cell is partly crystallised if its cations' strongest Bragg peak is over half a perfect crystal's. Glassy ones have 0.15 to 0.4 of it, and some lie between.", "The hybrid's gaps of these glasses can miss those of real films by about 2 eV either way. Silica's is 9.9 eV against a measured 8.9 (Afanas'ev and Stesmans, 2000)."], "this_stack": {"electron_barrier_ev": -0.082, "hole_barrier_ev": 3.95, "r2scan_gap_at_one_k_point_ev": 0.485}, "mean_of_all_stacks": {"electron_barrier_ev": -0.103, "hole_barrier_ev": 3.971, "percent_with_a_gap": 50.0}, "partly_crystallised": false, "strongest_bragg_peak_of_the_cations": 0.241, "mean_atom_of_the_channel_faces": {"bonds_to_insulator_anions": 2.0, "bonds_to_insulator_cations": 0.0, "bonds_along_the_face": 0.0, "share_with_under_four_bonds": 0.0}, "largest_force_left_ev_angstrom": 0.115, "quench_ps": 14.4, "structure_from_learned_potential": {"lattice_angstrom": [[11.229, 0.0, 0.0], [0.0, 11.229, 0.0], [0.0, 0.0, 32.118]], "sites_fractional": [["Ge", 0.9728, 0.9556, 0.4399], ["Ge", 0.2715, 0.2624, 0.4357], ["Ge", 0.9636, 0.454, 0.4395], ["Ge", 0.2529, 0.7681, 0.4376], ["Ge", 0.5614, 0.0228, 0.441], ["Ge", 0.7558, 0.2451, 0.4258], ["Ge", 0.49, 0.4805, 0.4395], ["Ge", 0.7643, 0.7436, 0.4333], ["Ge", 0.387, 0.1126, 0.3979], ["Ge", 0.3707, 0.6235, 0.3967], ["Ge", 0.8826, 0.1067, 0.3912], ["Ge", 0.8786, 0.6072, 0.3919], ["Si", 0.1242, 0.37, 0.3948], ["Si", 0.123, 0.8749, 0.392], ["Si", 0.6248, 0.3779, 0.3905], ["Si", 0.6364, 0.8733, 0.3922], ["Si", 0.2508, 0.9999, 0.3519], ["Si", 0.2458, 0.4985, 0.3521], ["Si", 0.7497, 0.9963, 0.3483], ["Si", 0.7468, 0.4986, 0.3486], ["Ge", 0.0031, 0.2467, 0.3505], ["Ge", 0.0009, 0.7456, 0.3503], ["Ge", 0.4976, 0.2476, 0.3507], ["Ge", 0.4992, 0.7507, 0.3523], ["Ge", 0.1264, 0.1236, 0.3059], ["Ge", 0.3736, 0.3764, 0.3059], ["Ge", 0.1264, 0.6236, 0.3059], ["Ge", 0.3736, 0.8764, 0.3059], ["Ge", 0.6264, 0.1236, 0.3059], ["Ge", 0.8736, 0.3764, 0.3059], ["Ge", 0.6264, 0.6236, 0.3059], ["Ge", 0.8736, 0.8764, 0.3059], ["Ge", 0.0014, 0.9986, 0.2612], ["Ge", 0.2486, 0.2514, 0.2612], ["Ge", 0.0014, 0.4986, 0.2612], ["Ge", 0.2486, 0.7514, 0.2612], ["Ge", 0.5014, 0.9986, 0.2612], ["Ge", 0.7486, 0.2514, 0.2612], ["Ge", 0.5014, 0.4986, 0.2612], ["Ge", 0.7486, 0.7514, 0.2612], ["Ge", 0.3736, 0.1236, 0.2175], ["Ge", 0.3736, 0.6236, 0.2175], ["Ge", 0.8736, 0.1236, 0.2175], ["Ge", 0.8736, 0.6236, 0.2175], ["Si", 0.1264, 0.3764, 0.2175], ["Si", 0.1264, 0.8764, 0.2175], ["Si", 0.6264, 0.3764, 0.2175], ["Si", 0.6264, 0.8764, 0.2175], ["Si", 0.2486, 0.9986, 0.1748], ["Si", 0.2486, 0.4986, 0.1748], ["Si", 0.7486, 0.9986, 0.1748], ["Si", 0.7486, 0.4986, 0.1748], ["Ge", 0.0014, 0.2514, 0.1748], ["Ge", 0.0014, 0.7514, 0.1748], ["Ge", 0.5014, 0.2514, 0.1748], ["Ge", 0.5014, 0.7514, 0.1748], ["Ge", 0.1264, 0.1236, 0.1311], ["Ge", 0.3736, 0.3764, 0.1311], ["Ge", 0.1264, 0.6236, 0.1311], ["Ge", 0.3736, 0.8764, 0.1311], ["Ge", 0.6264, 0.1236, 0.1311], ["Ge", 0.8736, 0.3764, 0.1311], ["Ge", 0.6264, 0.6236, 0.1311], ["Ge", 0.8736, 0.8764, 0.1311], ["Ge", 0.0046, 0.9994, 0.0858], ["Ge", 0.2444, 0.2546, 0.0834], ["Ge", 0.0035, 0.5037, 0.0836], ["Ge", 0.2443, 0.7544, 0.0853], ["Ge", 0.5001, 0.0044, 0.0857], ["Ge", 0.7501, 0.2487, 0.0867], ["Ge", 0.4975, 0.5085, 0.0857], ["Ge", 0.7498, 0.7491, 0.0841], ["Ge", 0.37, 0.1227, 0.0392], ["Ge", 0.3696, 0.6339, 0.0398], ["Ge", 0.8786, 0.1256, 0.0429], ["Ge", 0.8816, 0.6298, 0.0368], ["Si", 0.1343, 0.3912, 0.0374], ["Si", 0.1363, 0.89, 0.0411], ["Si", 0.6354, 0.388, 0.0468], ["Si", 0.6322, 0.8885, 0.0435], ["Si", 0.3113, 0.0068, 0.9786], ["Si", 0.2784, 0.4972, 0.9908], ["Si", 0.7738, 0.9866, 0.0002], ["Si", 0.7798, 0.4708, 0.0006], ["Ge", 0.9935, 0.2664, 0.9999], ["Ge", 0.9929, 0.7878, 0.9959], ["Ge", 0.4845, 0.2893, 0.0062], ["Ge", 0.4902, 0.7826, 0.0014], ["O", 0.4171, 0.717, 0.7937], ["O", 0.3861, 0.2802, 0.8751], ["O", 0.6159, 0.6106, 0.7525], ["Ga", 0.7409, 0.7573, 0.5693], ["O", 0.5201, 0.5021, 0.496], ["Ga", 0.0823, 0.015, 0.537], ["O", 0.0291, 0.0856, 0.7293], ["O", 0.0245, 0.0177, 0.4854], ["O", 0.3941, 0.8898, 0.974], ["Ga", 0.5655, 0.3442, 0.656], ["Ga", 0.2284, 0.1807, 0.6297], ["O", 0.9845, 0.9604, 0.5798], ["O", 0.0539, 0.2204, 0.9526], ["Ga", 0.3362, 0.3036, 0.7156], ["O", 0.214, 0.9159, 0.5484], ["Ga", 0.3148, 0.4444, 0.6251], ["O", 0.4424, 0.6421, 0.8913], ["O", 0.467, 0.9137, 0.5614], ["O", 0.1623, 0.7232, 0.4796], ["O", 0.6803, 0.6515, 0.4666], ["O", 0.1106, 0.1727, 0.5544], ["O", 0.9221, 0.0182, 0.8987], ["O", 0.2844, 0.1616, 0.685], ["Ga", 0.0871, 0.9377, 0.7591], ["O", 0.8758, 0.1807, 0.8291], ["O", 0.2951, 0.5003, 0.8542], ["O", 0.1436, 0.9664, 0.8853], ["O", 0.3306, 0.1024, 0.9375], ["Ga", 0.4681, 0.2052, 0.5714], ["Ga", 0.5605, 0.981, 0.851], ["Ga", 0.9281, 0.4693, 0.8009], ["O", 0.4039, 0.359, 0.663], ["O", 0.1272, 0.6481, 0.5647], ["Ga", 0.4584, 0.6936, 0.5885], ["O", 0.8378, 0.6029, 0.7856], ["Ga", 0.2944, 0.9978, 0.6912], ["Ga", 0.4277, 0.0802, 0.7793], ["O", 0.0667, 0.5523, 0.8165], ["O", 0.2438, 0.5593, 0.9469], ["O", 0.4347, 0.9584, 0.657], ["O", 0.8701, 0.8871, 0.9864], ["O", 0.618, 0.1978, 0.683], ["Ga", 0.1493, 0.1104, 0.9272], ["O", 0.8189, 0.6319, 0.5432], ["O", 0.2332, 0.3252, 0.5993], ["Ga", 0.6986, 0.5378, 0.7101], ["O", 0.6587, 0.6979, 0.8415], ["O", 0.8118, 0.802, 0.6182], ["O", 0.1687, 0.9971, 0.9711], ["O", 0.0132, 0.5326, 0.7165], ["O", 0.9647, 0.3288, 0.771], ["Ga", 0.0111, 0.3702, 0.7168], ["Ga", 0.5436, 0.348, 0.7738], ["O", 0.8086, 0.6721, 0.7004], ["Ga", 0.4581, 0.1806, 0.9136], ["Ga", 0.4899, 0.7257, 0.8439], ["O", 0.2373, 0.3227, 0.7976], ["Ga", 0.5049, 0.8111, 0.6783], ["Ga", 0.8888, 0.6872, 0.6489], ["O", 0.9133, 0.9939, 0.6552], ["O", 0.3849, 0.9686, 0.7416], ["O", 0.3525, 0.112, 0.5949], ["O", 0.2049, 0.8559, 0.7988], ["Ga", 0.4443, 0.8426, 0.5072], ["O", 0.3945, 0.3026, 0.5354], ["O", 0.7573, 0.2412, 0.8978], ["O", 0.7027, 0.4911, 0.9565], ["O", 0.8696, 0.3657, 0.9843], ["Ga", 0.32, 0.8174, 0.7554], ["O", 0.3747, 0.7075, 0.5306], ["Ga", 0.8231, 0.9764, 0.6022], ["Ga", 0.4464, 0.43, 0.8602], ["O", 0.5659, 0.9467, 0.4908], ["Ga", 0.267, 0.9128, 0.85], ["Ga", 0.0834, 0.5144, 0.5317], ["O", 0.3755, 0.3759, 0.4505], ["O", 0.5512, 0.2535, 0.9551], ["O", 0.6937, 0.3824, 0.744], ["Ga", 0.0019, 0.0976, 0.8559], ["Ga", 0.2604, 0.2224, 0.8407], ["O", 0.1809, 0.3691, 0.71], ["Ga", 0.7534, 0.0643, 0.9053], ["O", 0.0143, 0.783, 0.7667], ["O", 0.9905, 0.407, 0.5636], ["O", 0.7158, 0.9353, 0.8653], ["Ga", 0.2287, 0.2768, 0.5332], ["O", 0.226, 0.561, 0.6542], ["Ga", 0.6834, 0.5598, 0.8066], ["Ga", 0.2157, 0.4821, 0.8031], ["O", 0.5661, 0.4456, 0.9], ["O", 0.8921, 0.2718, 0.6924], ["O", 0.5785, 0.7102, 0.9627], ["Ga", 0.6725, 0.3443, 0.9298], ["Ga", 0.7426, 0.2459, 0.7176], ["O", 0.7275, 0.4224, 0.5487], ["Ga", 0.3903, 0.4697, 0.5311], ["Ga", 0.5638, 0.5864, 0.9295], ["Ga", 0.1754, 0.5388, 0.7097], ["O", 0.6021, 0.1544, 0.5411], ["O", 0.5741, 0.0913, 0.8909], ["O", 0.7166, 0.0469, 0.9598], ["O", 0.436, 0.4369, 0.7394], ["Ga", 0.7466, 0.2785, 0.84], ["O", 0.7827, 0.1106, 0.7485], ["O", 0.8522, 0.3444, 0.4548], ["O", 0.5705, 0.0037, 0.7943], ["O", 0.4418, 0.2212, 0.7525], ["O", 0.6648, 0.4663, 0.6625], ["O", 0.5974, 0.6879, 0.5531], ["O", 0.3618, 0.8664, 0.4586], ["Ga", 0.0116, 0.8679, 0.901], ["O", 0.048, 0.7602, 0.6454], ["O", 0.7538, 0.914, 0.5503], ["O", 0.1945, 0.7377, 0.8659], ["O", 0.604, 0.2532, 0.8162], ["O", 0.8658, 0.8479, 0.4566], ["O", 0.1916, 0.8859, 0.7171], ["O", 0.6635, 0.0253, 0.613], ["O", 0.5506, 0.7236, 0.6351], ["Ga", 0.0498, 0.9207, 0.6311], ["O", 0.254, 0.5844, 0.7579], ["Ga", 0.7864, 0.8136, 0.8359], ["Ga", 0.2147, 0.7556, 0.5317], ["O", 0.31, 0.7736, 0.6094], ["Ga", 0.0789, 0.7262, 0.8199], ["O", 0.2145, 0.2056, 0.4816], ["O", 0.7791, 0.8492, 0.778], ["O", 0.1992, 0.9902, 0.6365], ["Ga", 0.2712, 0.619, 0.8947], ["O", 0.6257, 0.9267, 0.7033], ["O", 0.5763, 0.2906, 0.6028], ["Ga", 0.7077, 0.2654, 0.5666], ["O", 0.5299, 0.4849, 0.8143], ["O", 0.4032, 0.529, 0.5858], ["O", 0.0307, 0.0356, 0.8033], ["O", 0.1293, 0.1931, 0.8745], ["O", 0.6598, 0.1443, 0.4541], ["O", 0.994, 0.5271, 0.4857], ["O", 0.8983, 0.5415, 0.6276], ["Ga", 0.8687, 0.7269, 0.7499], ["Ga", 0.9359, 0.1524, 0.7744], ["O", 0.8434, 0.1915, 0.5843], ["O", 0.2265, 0.4449, 0.5209], ["O", 0.7904, 0.4374, 0.8328], ["Ga", 0.6121, 0.9928, 0.5498], ["Ga", 0.854, 0.5002, 0.5763], ["Ga", 0.9951, 0.2531, 0.5858], ["Ga", 0.9719, 0.1308, 0.6779], ["Ga", 0.6886, 0.9709, 0.7546], ["Ga", 0.4437, 0.5985, 0.752], ["O", 0.9457, 0.7888, 0.8528], ["O", 0.0612, 0.2042, 0.6371], ["O", 0.0285, 0.7633, 0.943], ["O", 0.3276, 0.0732, 0.8265], ["Ga", 0.6703, 0.5711, 0.5174], ["O", 0.4332, 0.8773, 0.8594], ["Ga", 0.5882, 0.0418, 0.6623], ["O", 0.3847, 0.3992, 0.9827], ["Ga", 0.175, 0.6833, 0.62], ["Ga", 0.3288, 0.9416, 0.596], ["O", 0.4053, 0.7286, 0.7141]]}, "structure_after_r2scan": {"lattice_angstrom": [[11.229, 0.0, 0.0], [0.0, 11.229, 0.0], [0.0, 0.0, 32.118]], "sites_fractional": [["Ge", 0.9722, 0.9572, 0.4395], ["Ge", 0.2702, 0.2627, 0.4355], ["Ge", 0.9629, 0.4532, 0.4387], ["Ge", 0.2512, 0.7646, 0.4366], ["Ge", 0.5619, 0.0259, 0.439], ["Ge", 0.7551, 0.2458, 0.4258], ["Ge", 0.4871, 0.4772, 0.4384], ["Ge", 0.7641, 0.7469, 0.4332], ["Ge", 0.3862, 0.1147, 0.3983], ["Ge", 0.3722, 0.6226, 0.3967], ["Ge", 0.8817, 0.1075, 0.3916], ["Ge", 0.8767, 0.6077, 0.3926], ["Si", 0.124, 0.3693, 0.3951], ["Si", 0.1227, 0.8747, 0.3927], ["Si", 0.6254, 0.3774, 0.3907], ["Si", 0.6377, 0.8746, 0.392], ["Si", 0.2507, 0.9998, 0.3518], ["Si", 0.2458, 0.498, 0.3517], ["Si", 0.7507, 0.9972, 0.3478], ["Si", 0.7467, 0.4992, 0.3484], ["Ge", 0.003, 0.2468, 0.3502], ["Ge", 0.0005, 0.7457, 0.3503], ["Ge", 0.498, 0.2479, 0.3504], ["Ge", 0.5, 0.7516, 0.3518], ["Ge", 0.1264, 0.1236, 0.3059], ["Ge", 0.3736, 0.3764, 0.3059], ["Ge", 0.1264, 0.6236, 0.3059], ["Ge", 0.3736, 0.8764, 0.3059], ["Ge", 0.6264, 0.1236, 0.3059], ["Ge", 0.8736, 0.3764, 0.3059], ["Ge", 0.6264, 0.6236, 0.3059], ["Ge", 0.8736, 0.8764, 0.3059], ["Ge", 0.0014, 0.9986, 0.2612], ["Ge", 0.2486, 0.2514, 0.2612], ["Ge", 0.0014, 0.4986, 0.2612], ["Ge", 0.2486, 0.7514, 0.2612], ["Ge", 0.5014, 0.9986, 0.2612], ["Ge", 0.7486, 0.2514, 0.2612], ["Ge", 0.5014, 0.4986, 0.2612], ["Ge", 0.7486, 0.7514, 0.2612], ["Ge", 0.3736, 0.1236, 0.2175], ["Ge", 0.3736, 0.6236, 0.2175], ["Ge", 0.8736, 0.1236, 0.2175], ["Ge", 0.8736, 0.6236, 0.2175], ["Si", 0.1264, 0.3764, 0.2175], ["Si", 0.1264, 0.8764, 0.2175], ["Si", 0.6264, 0.3764, 0.2175], ["Si", 0.6264, 0.8764, 0.2175], ["Si", 0.2486, 0.9986, 0.1748], ["Si", 0.2486, 0.4986, 0.1748], ["Si", 0.7486, 0.9986, 0.1748], ["Si", 0.7486, 0.4986, 0.1748], ["Ge", 0.0014, 0.2514, 0.1748], ["Ge", 0.0014, 0.7514, 0.1748], ["Ge", 0.5014, 0.2514, 0.1748], ["Ge", 0.5014, 0.7514, 0.1748], ["Ge", 0.1264, 0.1236, 0.1311], ["Ge", 0.3736, 0.3764, 0.1311], ["Ge", 0.1264, 0.6236, 0.1311], ["Ge", 0.3736, 0.8764, 0.1311], ["Ge", 0.6264, 0.1236, 0.1311], ["Ge", 0.8736, 0.3764, 0.1311], ["Ge", 0.6264, 0.6236, 0.1311], ["Ge", 0.8736, 0.8764, 0.1311], ["Ge", 0.0014, 0.0011, 0.0864], ["Ge", 0.2443, 0.2558, 0.084], ["Ge", 0.0011, 0.5057, 0.0841], ["Ge", 0.2443, 0.7503, 0.0873], ["Ge", 0.4957, 0.0082, 0.0856], ["Ge", 0.7493, 0.2484, 0.0873], ["Ge", 0.4962, 0.5066, 0.0868], ["Ge", 0.7458, 0.752, 0.0845], ["Ge", 0.3619, 0.1235, 0.0378], ["Ge", 0.3671, 0.6301, 0.0413], ["Ge", 0.8752, 0.1255, 0.0421], ["Ge", 0.8727, 0.6282, 0.0372], ["Si", 0.1316, 0.3925, 0.0382], ["Si", 0.1275, 0.8765, 0.0439], ["Si", 0.6266, 0.3811, 0.0474], ["Si", 0.6251, 0.8888, 0.0433], ["Si", 0.2576, 0.9699, 0.997], ["Si", 0.2757, 0.4967, 0.992], ["Si", 0.768, 0.9855, 0.0005], ["Si", 0.7674, 0.4701, 0.0028], ["Ge", 0.9871, 0.2736, 0.0014], ["Ge", 0.9839, 0.7831, 0.9965], ["Ge", 0.4781, 0.286, 0.0045], ["Ge", 0.4781, 0.7822, 0.0034], ["O", 0.409, 0.7145, 0.7933], ["O", 0.3925, 0.284, 0.868], ["O", 0.6072, 0.6115, 0.7519], ["Ga", 0.738, 0.7566, 0.569], ["O", 0.518, 0.5033, 0.4953], ["Ga", 0.0757, 0.0161, 0.5368], ["O", 0.0225, 0.0879, 0.7292], ["O", 0.0163, 0.023, 0.4859], ["O", 0.3639, 0.8801, 0.981], ["Ga", 0.5608, 0.3445, 0.6565], ["Ga", 0.2229, 0.1813, 0.6297], ["O", 0.9786, 0.9625, 0.5804], ["O", 0.0441, 0.2383, 0.9527], ["Ga", 0.3285, 0.3041, 0.7158], ["O", 0.2074, 0.9167, 0.5486], ["Ga", 0.3123, 0.4446, 0.6243], ["O", 0.4337, 0.6323, 0.889], ["O", 0.463, 0.9192, 0.5603], ["O", 0.1622, 0.7173, 0.4792], ["O", 0.6747, 0.6622, 0.4676], ["O", 0.1078, 0.1727, 0.5552], ["O", 0.9104, 0.0161, 0.8981], ["O", 0.2781, 0.162, 0.6851], ["Ga", 0.0796, 0.9376, 0.7589], ["O", 0.8811, 0.1841, 0.8305], ["O", 0.2822, 0.4982, 0.8536], ["O", 0.1254, 0.9603, 0.878], ["O", 0.3216, 0.1555, 0.9405], ["Ga", 0.4654, 0.2033, 0.5722], ["Ga", 0.55, 0.982, 0.852], ["Ga", 0.9189, 0.4704, 0.8001], ["O", 0.3988, 0.3603, 0.6635], ["O", 0.1256, 0.6496, 0.5641], ["Ga", 0.4544, 0.6929, 0.5877], ["O", 0.8279, 0.6019, 0.7837], ["Ga", 0.2876, 0.998, 0.6909], ["Ga", 0.4192, 0.0793, 0.7794], ["O", 0.0565, 0.554, 0.815], ["O", 0.2405, 0.5594, 0.9478], ["O", 0.4299, 0.9598, 0.6576], ["O", 0.8649, 0.8863, 0.987], ["O", 0.6116, 0.1989, 0.6842], ["Ga", 0.1627, 0.1457, 0.9324], ["O", 0.8166, 0.6335, 0.5424], ["O", 0.228, 0.3257, 0.6001], ["Ga", 0.6921, 0.5398, 0.7099], ["O", 0.6494, 0.6986, 0.8406], ["O", 0.8074, 0.8004, 0.6185], ["O", 0.1565, 0.0061, 0.9635], ["O", 0.0064, 0.5338, 0.7138], ["O", 0.9534, 0.3316, 0.7693], ["Ga", 0.0029, 0.3712, 0.7154], ["Ga", 0.5386, 0.3465, 0.7737], ["O", 0.8023, 0.6734, 0.7001], ["Ga", 0.4509, 0.1907, 0.9123], ["Ga", 0.4808, 0.7256, 0.8437], ["O", 0.2206, 0.3218, 0.7968], ["Ga", 0.4986, 0.8126, 0.6781], ["Ga", 0.8849, 0.6848, 0.6489], ["O", 0.9103, 0.9921, 0.6561], ["O", 0.3754, 0.9678, 0.7418], ["O", 0.3483, 0.1121, 0.5957], ["O", 0.1977, 0.8521, 0.7978], ["Ga", 0.4406, 0.8466, 0.506], ["O", 0.3907, 0.3005, 0.5365], ["O", 0.751, 0.2419, 0.8974], ["O", 0.6934, 0.4939, 0.958], ["O", 0.8586, 0.3673, 0.9863], ["Ga", 0.3113, 0.8158, 0.7548], ["O", 0.373, 0.7127, 0.5312], ["Ga", 0.8172, 0.9725, 0.6037], ["Ga", 0.439, 0.4407, 0.8603], ["O", 0.5628, 0.9497, 0.4896], ["Ga", 0.2571, 0.9133, 0.8484], ["Ga", 0.0819, 0.5174, 0.5301], ["O", 0.3721, 0.3767, 0.4525], ["O", 0.5511, 0.2567, 0.9545], ["O", 0.6873, 0.3851, 0.7426], ["Ga", 0.0074, 0.0896, 0.8578], ["Ga", 0.2559, 0.2257, 0.8405], ["O", 0.1732, 0.3696, 0.7093], ["Ga", 0.7455, 0.0652, 0.9055], ["O", 0.004, 0.7849, 0.7671], ["O", 0.99, 0.4107, 0.5634], ["O", 0.7042, 0.9342, 0.8659], ["Ga", 0.2248, 0.2765, 0.5325], ["O", 0.2231, 0.562, 0.6532], ["Ga", 0.6755, 0.5606, 0.8062], ["Ga", 0.2047, 0.4815, 0.8023], ["O", 0.562, 0.4472, 0.8996], ["O", 0.8839, 0.2716, 0.6915], ["O", 0.5554, 0.7148, 0.9606], ["Ga", 0.6692, 0.3473, 0.9295], ["Ga", 0.7377, 0.2455, 0.7188], ["O", 0.7228, 0.4242, 0.5484], ["Ga", 0.389, 0.4662, 0.5297], ["Ga", 0.5535, 0.5837, 0.931], ["Ga", 0.1687, 0.5388, 0.708], ["O", 0.6, 0.1559, 0.5418], ["O", 0.5645, 0.0933, 0.8912], ["O", 0.7109, 0.0457, 0.9599], ["O", 0.4284, 0.4363, 0.74], ["Ga", 0.7476, 0.2774, 0.8396], ["O", 0.778, 0.1099, 0.7494], ["O", 0.8522, 0.3441, 0.4551], ["O", 0.5606, 0.0018, 0.7949], ["O", 0.4319, 0.2216, 0.7536], ["O", 0.6536, 0.4715, 0.6622], ["O", 0.595, 0.6864, 0.5539], ["O", 0.3563, 0.8662, 0.4584], ["Ga", 0.0031, 0.8708, 0.9024], ["O", 0.0435, 0.7592, 0.6445], ["O", 0.7489, 0.9142, 0.5512], ["O", 0.1853, 0.7326, 0.8654], ["O", 0.6128, 0.2471, 0.8115], ["O", 0.8663, 0.8493, 0.4569], ["O", 0.1832, 0.8864, 0.7166], ["O", 0.6621, 0.0274, 0.6148], ["O", 0.5436, 0.7259, 0.6348], ["Ga", 0.0456, 0.9206, 0.6309], ["O", 0.2455, 0.5831, 0.7567], ["Ga", 0.7776, 0.8147, 0.8367], ["Ga", 0.212, 0.7572, 0.5306], ["O", 0.3068, 0.7757, 0.6096], ["Ga", 0.0683, 0.7271, 0.8209], ["O", 0.2114, 0.2056, 0.4815], ["O", 0.7692, 0.8496, 0.7787], ["O", 0.1945, 0.9902, 0.6364], ["Ga", 0.2602, 0.6158, 0.8948], ["O", 0.6189, 0.9277, 0.7043], ["O", 0.5721, 0.291, 0.6034], ["Ga", 0.7039, 0.2684, 0.5669], ["O", 0.5258, 0.4819, 0.8137], ["O", 0.3992, 0.5288, 0.5848], ["O", 0.0247, 0.034, 0.8028], ["O", 0.1294, 0.1931, 0.8756], ["O", 0.6563, 0.1474, 0.4545], ["O", 0.9889, 0.5285, 0.4853], ["O", 0.8889, 0.5399, 0.6271], ["Ga", 0.8592, 0.7297, 0.7499], ["Ga", 0.9325, 0.1531, 0.7757], ["O", 0.8403, 0.1989, 0.5852], ["O", 0.2244, 0.4448, 0.5214], ["O", 0.7838, 0.4389, 0.8326], ["Ga", 0.6095, 0.9941, 0.5466], ["Ga", 0.8513, 0.5009, 0.5747], ["Ga", 0.9923, 0.2566, 0.5855], ["Ga", 0.966, 0.1315, 0.6777], ["Ga", 0.6807, 0.973, 0.7558], ["Ga", 0.4359, 0.5982, 0.7513], ["O", 0.9342, 0.7858, 0.8538], ["O", 0.056, 0.2045, 0.6372], ["O", 0.0224, 0.7635, 0.9433], ["O", 0.3174, 0.0727, 0.8258], ["Ga", 0.6666, 0.5743, 0.5162], ["O", 0.4228, 0.876, 0.859], ["Ga", 0.5834, 0.0428, 0.6631], ["O", 0.3878, 0.4064, 0.9829], ["Ga", 0.1721, 0.6843, 0.6191], ["Ga", 0.3243, 0.9424, 0.5951], ["O", 0.3988, 0.729, 0.7137]]}, "definitions": "The barrier for holes is the channel's valence edge less the insulator's, and that for electrons is the insulator's conduction edge less the channel's. By our own rule, the glass's valence edge passes over one filled level for every 20 anions, which in oxides usually puts it 0.2 to 0.7 eV under the highest, and with nitrogen can put it further. Its conduction edge passes over up to as many empty levels that are spread over fewer than ten atoms.", "run_times": ["r²SCAN and HSE06 on the channel's crystal in our DFT code (8 atoms): 227 s on 16 vCPUs (AMD EPYC).", "melt, quench and vibrations of the glass with PET-MAD, 6 runs (125 atoms): 2,142 to 2,286 s each on 4 vCPUs (AMD EPYC).", "r²SCAN relaxation of the glass in our DFT code, 6 runs (125 atoms): 135 to 645 s each on 16 vCPUs (AMD EPYC, Intel Xeon).", "levels of the glass in our DFT code, once with HSE06 and twice with dielectric-dependent PBE0, 6 runs (125 atoms): 434 to 827 s each on 16 vCPUs (AMD EPYC).", "melt and quench of the insulator on the channel with PET-MAD, 10 runs (249 atoms): 678 to 1,497 s each on 16 vCPUs (AMD EPYC, Intel Xeon).", "r²SCAN relaxation of the stack in our DFT code, 10 runs (249 atoms): 292 to 657 s each on 16 vCPUs (AMD EPYC, Intel Xeon)."]}